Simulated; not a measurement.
{"solid": "Ta3Si", "about": "A crystal that was tested as a rival to conductors in their atomic layer deposition. It may be unstable, or no solid at these temperatures. It was relaxed from a database's structure, with no shaking. No other forms were searched, so this needn't be the lowest or the usual one.", "method": "Plane-wave PAW DFT, with no Hubbard U or spin–orbit coupling. rev-vdW-DF2 made the structures, and the other functionals are single points on those. Each energy had a search for lower electronic states, and is extrapolated to no smearing. optB88-vdW is close kin to rev-vdW-DF2, so their agreement shows little, and RPBE has no dispersion, which leaves layered and molecular crystals strained or unbound. Every functional's thermal terms come from rev-vdW-DF2's harmonic phonons (by phonopy), at a fixed volume, with no electronic, magnetic or configurational entropy. Melting, sublimation and other changes of phase are ignored.", "lab_check": "Against 26 measured enthalpies of formation of silicides and aluminides, the mean absolute error was 0.032 eV an atom (5.9% of the mean size) in rev-vdW-DF2, 0.046 (8.6%) in r²SCAN+rVV10, 0.049 (9.1%) in optB88-vdW and 0.026 (4.8%) in RPBE. In rev-vdW-DF2, 226 differences between them of over 0.1 eV an atom (0.29 on average) were 15% off, and 100% had the right sign. So rev-vdW-DF2 met our pass mark (0.07 eV an atom and 15%, with differences under 50% off and 85% right in sign). Other solids weren't checked.", "formation_in_eV_an_atom": {"from": "solid Ta and solid Si", "static_energy": {"rev-vdW-DF2": -0.413, "r²SCAN+rVV10": -0.488, "optB88-vdW": -0.371, "RPBE": -0.44}, "agreement_on_that": "The methods agree on the sign, and range over 0.12 eV an atom, or 27% of their mean.", "enthalpy_at_298_K": {"rev-vdW-DF2": -0.412, "r²SCAN+rVV10": -0.487, "optB88-vdW": -0.37, "RPBE": -0.439}, "free_energy_at_200_°C": {"rev-vdW-DF2": -0.393, "r²SCAN+rVV10": -0.468, "optB88-vdW": -0.351, "RPBE": -0.42}, "free_energy_at_300_°C": {"rev-vdW-DF2": -0.389, "r²SCAN+rVV10": -0.463, "optB88-vdW": -0.347, "RPBE": -0.416}, "free_energy_at_400_°C": {"rev-vdW-DF2": -0.384, "r²SCAN+rVV10": -0.459, "optB88-vdW": -0.343, "RPBE": -0.412}}, "in_rev-vdW-DF2": {"space_group": "P4_2/n (86)", "volume_in_Å³_an_atom": 16.8, "shortest_distances_in_Å": {"Si–Ta": 2.571, "Ta–Ta": 2.68}, "structure": {"cell": {"a_Å": 10.178, "b_Å": 10.178, "c_Å": 5.19, "alpha": 90.0, "beta": 90.0, "gamma": 90.0}, "fractional_positions": "Ta 0.6467 0.5180 0.2749; Ta 0.0857 0.4001 0.0309; Ta 0.8125 0.7133 0.5137; Ta 0.5857 0.9001 0.4691; Ta 0.0180 0.8533 0.7749; Ta 0.1467 0.0180 0.2251; Ta 0.6875 0.7867 0.9863; Ta 0.1875 0.2867 0.5137; Ta 0.2133 0.6875 0.0137; Ta 0.9001 0.4143 0.5309; Ta 0.2867 0.8125 0.4863; Ta 0.5180 0.3533 0.7251; Ta 0.4820 0.6467 0.7251; Ta 0.9820 0.1467 0.7749; Ta 0.3125 0.2133 0.9863; Ta 0.4001 0.9143 0.9691; Ta 0.7867 0.3125 0.0137; Ta 0.9143 0.5999 0.0309; Ta 0.5999 0.0857 0.9691; Ta 0.4143 0.0999 0.4691; Ta 0.8533 0.9820 0.2251; Ta 0.7133 0.1875 0.4863; Ta 0.3533 0.4820 0.2749; Ta 0.0999 0.5857 0.5309; Si 0.7952 0.9703 0.7196; Si 0.9703 0.2048 0.2804; Si 0.0297 0.7952 0.2804; Si 0.2952 0.4703 0.7804; Si 0.5297 0.2952 0.2196; Si 0.2048 0.0297 0.7196; Si 0.4703 0.7048 0.2196; Si 0.7048 0.5297 0.7804"}, "phonons": {"atoms_in_the_supercell": 64, "highest_in_cm⁻¹_with_no_LO–TO_splitting": 417, "zero_point_energy_in_eV_an_atom": 0.035, "entropy_at_298_K_in_J/K_a_mole_of_formula_units": 129.2}}, "run_times": ["rev-vdW-DF2 relaxation of a crystal (32 atoms): 28 s on 16 vCPUs (AMD EPYC).", "rev-vdW-DF2 single point, with a search for lower electronic states (32 atoms): 76 s on 16 vCPUs (AMD EPYC).", "r²SCAN+rVV10 single point, with a search for lower electronic states (32 atoms): 170 s on 16 vCPUs (AMD EPYC).", "optB88-vdW single point, with a search for lower electronic states (32 atoms): 124 s on 16 vCPUs (AMD EPYC).", "RPBE single point, with a search for lower electronic states (32 atoms): 75 s on 16 vCPUs (AMD EPYC).", "rev-vdW-DF2 forces for phonopy's finite displacements, in the DFT code (64 atoms): 458 s on 16 vCPUs (AMD EPYC)."]}